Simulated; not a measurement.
{"formula": "ZnIn2Te4", "space_group": "I-4", "property": "relaxed structure and ground state", "method": {"name": "r²SCAN+rVV10", "program": "dft", "spin_orbit_shift_from": {"band gap": "r²SCAN+rVV10+SOC", "formation energy": "r²SCAN+rVV10+SOC"}, "in_general": "The crystal is relaxed with density functional theory in a plane-wave PAW code, using r²SCAN+rVV10, with spin. That is r²SCAN, a meta-GGA functional, with the nonlocal rVV10 term for dispersion forces. DFT starts from a learned potential's guess (PET-MAD or PET-OMat) where that lies near the starting structure, and from the starting structure too where the guess goes far. A few collinear magnetic orders are tried wherever a moment survives, and the relaxation keeps the starting symmetry unless such an order lowers it. All this is at 0 K, for perfectly ordered crystals, without zero-point energy, spin–orbit coupling or a Hubbard U."}, "structure": {"cell": {"a": 6.157, "c": 12.335}, "sites": [["Zn", "2a", 0, 0, 0], ["In", "2b", 0, 0, 0.5], ["In", "2c", 0, 0.5, 0.25], ["Te", "8g", 0.2134, 0.2648, 0.8676]], "relaxed_in": "r²SCAN+rVV10", "starting_structure": "a calculated one from the Materials Project", "before_relaxation": {"space_group": "I-4", "cell": {"a": 6.209, "c": 12.495}, "sites": [["Zn", "2a", 0, 0, 0], ["In", "2b", 0, 0, 0.5], ["In", "2c", 0, 0.5, 0.25], ["Te", "8g", 0.2169, 0.2617, 0.8691]]}}, "values": {"volume_Å3_per_atom": 33.41, "density_g_per_cm3": 5.72, "formation_energy_eV_per_atom": -0.473, "cohesive_energy_eV_per_atom": 2.9, "band_gap_eV": 1.37, "least_direct_gap_eV": 1.37, "formation_energy_with_spin_orbit_eV_per_atom": -0.467, "band_gap_with_spin_orbit_eV": 1.1, "magnetic_order": "none"}, "notes_on_the_results": {"notes": ["Relaxed ZnIn₂Te₄: space group I-4, 7 atoms in the primitive cell, 33.41 Å³ per atom, 5.72 g/cm³", "Neighbours: Zn has 4 Te at 2.66 Å [ZnTe₄ tetrahedron, angles 104 to 112°]. In1 has 4 Te at 2.81 Å [InTe₄ tetrahedron]. In2 has 4 Te at 2.81 Å [InTe₄ tetrahedron, angles 105 to 118°]. Te has 1 Zn at 2.66 Å and 2 In at 2.81 Å.", "Formation energy: −0.473 eV per atom, from hcp Zn (space group P6_3/mmc), fcc In (space group Fm-3m) and trigonal Te (space group P3_121).", "Magnetism: no moments survive from a start with parallel spins.", "Band gap (r²SCAN+rVV10): 1.37 eV, direct, at Γ.", "Band gap in r²SCAN+rVV10, with spin–orbit coupling: 1.10 eV, against 1.37 eV without it. With it the gap is direct, or nearly so.", "In r²SCAN+rVV10 the coupling raises the formation energy by 0.006 eV per atom, to −0.467."]}, "run_times": {"this_calculation": ["r²SCAN+rVV10 single point, 3 runs (7 atoms): from 5 s (32 k-points) to 29 s (36 k-points, spin-polarised) on 4 vCPUs, summing to 58 s.", "r²SCAN+rVV10 relaxation (7 atoms, 36 k-points, 5 steps): 15 s on 4 vCPUs (Intel Xeon 6975P-C).", "r²SCAN+rVV10 single point with band energies, 2 runs (7 atoms, 36 k-points): 7 s (bands at 18 k-points) and 12 s (bands at 62 k-points) on 4 vCPUs.", "r²SCAN+rVV10+SOC single point with band energies, 2 runs (7 atoms, 32 k-points): 29 s (with a search for the band edges over many further k-points) and 34 s (bands at 8 k-points) on 4 vCPUs (Intel Xeon).", "Together these used 10 vCPU-minutes."]}}